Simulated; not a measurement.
{"formula": "C10H16O5", "space_group": "P2_1", "property": "band gap", "method": {"name": "HSE06, without phonons or spin–orbit coupling, but for the values that name the coupling", "program": "dft", "known_error": "In our tests on crystals of molecules or rare-gas atoms, HSE06's gap was 2 to 4.6 eV narrower than our G₀W₀'s and 3.8 narrower than one measured band gap, though 0.3 above one edge of absorption."}, "notes": ["Coordinates of k are in the reciprocal axes of the conventional cell."], "structure": {"cell": {"a": 7.519, "b": 5.65, "c": 11.536, "beta": 90.19}, "sites": [["C", "2a", 0.0523, 0, 0.3963], ["C", "2a", 0.0918, 0.8449, 0.1902], ["C", "2a", 0.1332, 0.8129, 0.3194], ["C", "2a", 0.148, 0.634, 0.1144], ["C", "2a", 0.3436, 0.5869, 0.1152], ["C", "2a", 0.3376, 0.8967, 0.6902], ["C", "2a", 0.3881, 0.8603, 0.8181], ["C", "2a", 0.4079, 0.6414, 0.3798], ["C", "2a", 0.3954, 0.1375, 0.6418], ["C", "2a", 0.4168, 0.3978, 0.1647], ["H", "2a", 0.0921, 0.4982, 0.6099], ["H", "2a", 0.0887, 0.9639, 0.4862], ["H", "2a", 0.0917, 0.6366, 0.3478], ["H", "2a", 0.0763, 0.4761, 0.1448], ["H", "2a", 0.1024, 0.1756, 0.3736], ["H", "2a", 0.1006, 0.5578, 0.9475], ["H", "2a", 0.158, 0.2421, 0.8432], ["H", "2a", 0.1622, 1.0026, 0.1589], ["H", "2a", 0.1931, 0.8789, 0.6834], ["H", "2a", 0.2094, 0.9153, 0.9377], ["H", "2a", 0.3333, 0.2668, 0.2071], ["H", "2a", 0.3312, 0.1687, 0.5582], ["H", "2a", 0.354, 0.6774, 0.8409], ["H", "2a", 0.3582, 0.2826, 0.6992], ["H", "2a", 0.3962, 0.7555, 0.6378], ["H", "2a", 0.4279, 0.7214, 0.076], ["O", "2a", 0.0928, 0.3904, 0.8252], ["O", "2a", 0.0873, 0.6944, 0.0004], ["O", "2a", 0.2861, 0.0166, 0.8894], ["O", "2a", 0.3302, 0.4912, 0.435], ["O", "2a", 0.3255, 0.8265, 0.3296]], "relaxed_in": "r²SCAN+rVV10", "starting_structure": "a measured one from the Crystallography Open Database"}, "values": {"band_gap_eV": 5.87, "gap_type": "direct", "valence_top_at": "zone-boundary point k = (0, 0, 0.5)", "conduction_bottom_at": "zone-boundary point k = (0, 0, 0.5)", "least_direct_gap_eV": 5.87, "band_gap_with_spin_orbit_eV": 5.87}, "ground_state": {"method": "r²SCAN+rVV10", "program": "dft", "energy_above_hull_meV_per_atom": 178, "band_gap_eV": 4.79, "magnetic_order": "none"}, "notes_on_the_results": {"notes": ["The conduction bands are as low at a point near k = (0.15, 0.02, −0.42), to within 0.01 eV.", "Spin–orbit coupling doesn't change the gap in r²SCAN on this structure, and so is taken not to change HSE06's.", "The remaining notes are on the crystal's structure and ground state.", "Its volume ends 6% smaller than in the measured structure from which it began. The calculation leaves out thermal and zero-point expansion."]}, "run_times": {"this_property": ["HSE06 single point with band energies (62 atoms, 18 k-points, bands at 7 k-points): 45 s on 16 vCPUs (Intel Xeon).", "r²SCAN single point, 2 runs (62 atoms): 10 s (16 k-points) and 26 s (80 k-points) on 16 vCPUs (Intel Xeon).", "r²SCAN single point with band energies, 3 runs (62 atoms, 16 k-points): from 17 s (bands at 72 k-points) to 25 s (bands at 44 k-points) on 16 vCPUs, summing to 61 s.", "r²SCAN+SOC single point with band energies (62 atoms, 16 k-points, with a search for the band edges over many further k-points): 3.1 min on 16 vCPUs (Intel Xeon).", "Together these used 87 vCPU-minutes.", "Of these, the runs added for a study of the band edges with spin–orbit coupling (methods run: r²SCAN, r²SCAN+SOC) used 75 vCPU-minutes.", "A calculation may also rest on runs that weren't added for it."]}}